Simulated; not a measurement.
{"series": "S in place of Ni at the grain boundaries of NiSi2 (fluorite)", "what_changes": "the boundary", "about": "These values are gathered from the members' own records, and the series may have further members that aren't given here. A pair of members is compared in the methods that have both. The methods disagree on it if two put it in opposite orders, each by more than any stated margin, and it's otherwise too close to tell if one is within that margin. Signs are counted likewise. A percentage is null where the mean size is within the margin. Agreement between methods doesn't show that they're right.", "quantities": [{"quantity": "segregation energy, in eV: the guest's lowest form at the boundary less its lowest in the bulk, so negative where it's bound", "methods_and_checks": ["r²SCAN relaxations, from a learned potential's search, with the other methods as single points on those structures, scaled to their own lattices. They're at 0 K, with one guest in a small periodic cell. A guest is kept to its named sort of site, in the bulk too, though it may prefer another. In our tests on 6 cases in conducting compounds, twice the area moved the lowest segregation energy by 0.03 eV on average (3% of the mean size, and at most 0.05 eV), and the change in the work of separation by 0.02 eV on average (2% of the mean size, and at most 0.03 eV). Harder searches on other potentials found a form over 0.05 eV lower, in the bulk or at the boundary, in 1 of 20 random cases, and on the faces in 1 of 20. The wider cells were of NiAl, RuAl and TiN, the searches were in those, ZrN and TaN, and neither had a silicide or an antisite. Too few measurements could be compared to pass or fail our segregation energies in conducting compounds. Against the only one, a loosely measured free energy in NiAl, r²SCAN bound the guest too strongly, by 438% of the measured size."], "members": [{"member": "Σ3 (111)[1-10] symmetric tilt boundary", "r²SCAN": -2.46, "PBEsol": -2.4, "RPBE": -2.18}, {"member": "Σ11 (113)[1-10] symmetric tilt boundary", "note": "A form that counts at the boundary moves three or more of the host's atoms by over 0.6 Å in this narrow cell, so its energy may depend on the coverage. ", "r²SCAN": -1.98, "PBEsol": -1.78, "RPBE": -1.71}, {"member": "Σ5 (310)[001] symmetric tilt boundary", "r²SCAN": -2.62, "PBEsol": -2.36, "RPBE": -2.23}, {"member": "Σ5 (210)[001] symmetric tilt boundary", "r²SCAN": -2.82, "PBEsol": -2.38, "RPBE": -2.42}], "agreement": {"margin": 0.05, "all methods": {"on_each_member's_sign": {"agree": 4, "disagree": 0}, "on_each_pair's_order": {"agree": 3, "disagree": 0, "too_close_to_tell": 3}}, "PBEsol against r²SCAN": {"on_each_member's_sign": {"agree": 4, "disagree": 0}, "on_each_pair's_order": {"agree": 3, "disagree": 0, "too_close_to_tell": 3}, "mean_difference": 0.24, "mean_absolute_difference_as_percent_of_the_mean_size": 9.7, "mean_absolute_difference_in_changes_between_members_as_percent_of_their_mean_size": 44.8}, "RPBE against r²SCAN": {"on_each_member's_sign": {"agree": 4, "disagree": 0}, "on_each_pair's_order": {"agree": 5, "disagree": 0, "too_close_to_tell": 1}, "mean_difference": 0.335, "mean_absolute_difference_as_percent_of_the_mean_size": 13.6, "mean_absolute_difference_in_changes_between_members_as_percent_of_their_mean_size": 18.7}}}, {"quantity": "change in the ideal work of separation, in eV for each guest, when the boundary is parted into two free faces, with the guest in its lowest form on or just under either face", "methods_and_checks": ["r²SCAN relaxations, from a learned potential's search, with the other methods as single points on those structures, scaled to their own lattices. They're at 0 K, with one guest in a small periodic cell. A guest is kept to its named sort of site, in the bulk too, though it may prefer another. In our tests on 6 cases in conducting compounds, twice the area moved the lowest segregation energy by 0.03 eV on average (3% of the mean size, and at most 0.05 eV), and the change in the work of separation by 0.02 eV on average (2% of the mean size, and at most 0.03 eV). Harder searches on other potentials found a form over 0.05 eV lower, in the bulk or at the boundary, in 1 of 20 random cases, and on the faces in 1 of 20. The wider cells were of NiAl, RuAl and TiN, the searches were in those, ZrN and TaN, and neither had a silicide or an antisite. Too few measurements could be compared to pass or fail our changes to cohesion in conducting compounds. r²SCAN had the right sign for 0 of 2 guests that mechanical tests find to strengthen NiAl's boundaries, or for 2 of 2 with the guest left where the cut finds it. No other compound was checked."], "members": [{"member": "Σ3 (111)[1-10] symmetric tilt boundary", "r²SCAN": -1.22, "PBEsol": -0.87, "RPBE": -1.07}, {"member": "Σ11 (113)[1-10] symmetric tilt boundary", "note": "A form that counts at the boundary moves three or more of the host's atoms by over 0.6 Å in this narrow cell, so its energy may depend on the coverage. ", "r²SCAN": -2.1, "PBEsol": -1.91, "RPBE": -1.86}, {"member": "Σ5 (310)[001] symmetric tilt boundary", "note": "A form that counts on the faces moves three or more of the host's atoms by over 0.6 Å in this narrow cell, so its energy may depend on the coverage. So its faces are metastable, and the value of a guest that disturbs them is unsure by up to about 0.9 eV. ", "r²SCAN": -2.61, "PBEsol": -2.25, "RPBE": -2.23}, {"member": "Σ5 (210)[001] symmetric tilt boundary", "r²SCAN": -2.58, "PBEsol": -2.28, "RPBE": -2.22}], "agreement": {"margin": 0.05, "all methods": {"on_each_member's_sign": {"agree": 4, "disagree": 0}, "on_each_pair's_order": {"agree": 5, "disagree": 0, "too_close_to_tell": 1}}, "PBEsol against r²SCAN": {"on_each_member's_sign": {"agree": 4, "disagree": 0}, "on_each_pair's_order": {"agree": 5, "disagree": 0, "too_close_to_tell": 1}, "mean_difference": 0.3, "mean_absolute_difference_as_percent_of_the_mean_size": 14.1, "mean_absolute_difference_in_changes_between_members_as_percent_of_their_mean_size": 12.0}, "RPBE against r²SCAN": {"on_each_member's_sign": {"agree": 4, "disagree": 0}, "on_each_pair's_order": {"agree": 5, "disagree": 0, "too_close_to_tell": 1}, "mean_difference": 0.282, "mean_absolute_difference_as_percent_of_the_mean_size": 13.3, "mean_absolute_difference_in_changes_between_members_as_percent_of_their_mean_size": 17.4}}}]}